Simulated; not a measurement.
{"material": "amorphous Si₇₇K₂₃ oxide", "nominal_atomic_percent": {"K": 8.66, "O": 62.34, "Si": 29.0}, "how_its_cells_were_made": "The learned potential PET-MAD-S 1.6 cooled 6 melts of about 100 atoms (starting temperature 4000 to 4400 K) at 89 to 98 K/ps, with its pressure corrected to DFT's, to 45% of their starting temperature, and then to 300 K in a few ps. VASP, in r²SCAN+rVV10 without spin, then relaxed each glass's atoms and volume at 0 K. Springs kept the hot anions from pairing. So fast a quench leaves more disorder than a real glass has, and the composition may really crystallise or unmix.", "cell": "Number 1 of 6. One cell's values scatter about the glass's.", "atoms_in_the_cell": {"K": 8, "O": 62, "Si": 29}, "structure": {"method": "A learned potential's quench, last relaxed in r²SCAN+rVV10 by our DFT code.", "cubic_cell_side_angstrom": 11.641, "positions_angstrom": {"K": [[6.4, 8.94, 5.46], [5.25, 8.26, 11.29], [4.74, 3.52, 2.02], [2.85, 7.58, 6.12], [10.28, 10.39, 6.09], [2.8, 10.08, 3.5], [10.06, 6.79, 1.33], [7.8, 5.36, 5.04]], "O": [[1.72, 11.58, 0.46], [8.87, 11.61, 10.69], [8.49, 8.76, 7.01], [4.71, 11.64, 8.18], [11.58, 5.31, 6.69], [4.56, 4.58, 8.15], [4.3, 10.03, 9.84], [7.52, 2.31, 11.21], [1.19, 6.63, 8.65], [1.04, 6.63, 1.84], [2.32, 3.46, 8.91], [11.38, 4.81, 2.65], [1.27, 5.73, 4.46], [9.67, 3.26, 3.98], [3.66, 2.36, 6.97], [11.14, 10.36, 11.18], [8.5, 4.95, 10.5], [9.32, 3.93, 1.33], [1.06, 9.21, 1.38], [3.29, 2.23, 4.39], [8.0, 7.22, 9.2], [5.4, 6.34, 1.73], [3.82, 0.84, 10.69], [1.86, 3.63, 2.74], [4.42, 7.8, 3.87], [7.09, 2.82, 6.55], [1.17, 1.11, 3.54], [10.36, 7.22, 8.06], [9.8, 2.97, 10.69], [3.57, 6.51, 9.72], [1.16, 9.89, 5.55], [4.74, 8.94, 7.31], [11.0, 2.16, 2.05], [0.9, 3.21, 5.17], [6.02, 3.58, 4.25], [1.65, 5.1, 10.85], [11.28, 11.18, 2.04], [1.62, 7.68, 11.07], [9.07, 3.62, 8.12], [7.93, 6.3, 2.71], [7.03, 4.46, 0.8], [7.74, 1.48, 4.36], [4.07, 4.13, 10.71], [7.46, 6.95, 0.18], [6.04, 5.81, 9.95], [2.01, 2.51, 11.4], [7.95, 1.34, 8.64], [3.11, 5.66, 2.72], [11.01, 4.9, 9.24], [9.41, 1.73, 6.33], [10.25, 0.67, 4.11], [1.39, 0.65, 9.62], [10.7, 11.44, 8.78], [5.43, 1.14, 5.37], [6.32, 0.19, 10.37], [2.49, 4.74, 6.58], [3.1, 0.01, 5.78], [0.84, 0.49, 7.06], [2.47, 10.2, 7.87], [11.3, 2.37, 8.6], [3.35, 7.93, 1.46], [9.48, 9.26, 9.5]], "Si": [[6.5, 2.34, 5.06], [0.24, 0.88, 8.5], [1.83, 10.91, 6.53], [7.72, 1.03, 10.24], [10.35, 3.6, 2.49], [4.84, 11.59, 9.81], [9.03, 8.16, 8.35], [4.13, 6.92, 2.6], [10.26, 3.47, 9.25], [3.88, 1.42, 5.68], [1.43, 5.29, 2.85], [9.27, 1.84, 4.7], [7.0, 5.95, 1.5], [10.01, 10.67, 10.03], [11.34, 0.87, 2.92], [1.79, 2.57, 3.94], [8.35, 2.35, 7.44], [1.1, 4.73, 5.71], [7.55, 6.23, 10.36], [4.62, 5.24, 9.63], [2.48, 3.76, 10.5], [1.98, 6.49, 10.05], [1.79, 7.8, 1.04], [0.47, 10.59, 0.78], [2.22, 0.96, 10.94], [8.41, 3.69, 11.6], [3.26, 3.76, 7.61], [11.39, 6.01, 8.15], [4.07, 10.06, 8.15]]}}, "density": {"method": "The volume that VASP's r²SCAN+rVV10 gave after the learned potential's quench.", "known_error": "It was 4% from the measured density (root mean square) in 45 oxide glasses and dense films.", "g_per_cm3": 2.23}, "thermal_conductivity": {"method": "Calculated by the harmonic theory of Allen and Feldman, in r²SCAN+rVV10 without spin, by our plane-wave PAW DFT code. That relaxed the cell's atoms again at its volume, to 0.003 eV/Å, and found its force constants by perturbation theory, at 500 eV and Γ. They were interpolated to 4×4×4 wavevectors, with the long-ranged forces of the Born charges. A mode's diffusivity sums its couplings to the others by the heat flux, and we gave that sum's delta function a Gaussian's standard deviation of 1.4 meV, which is four spacings of the lower half of the modes. The modes have Bose–Einstein statistics, and the structure is frozen at every temperature. Anharmonicity, the long free paths of sound waves, any electrons' heat and a film's interfaces are left out.", "known_error": "It usually reads low, and it failed its check on films. For about 55 bulk oxide glasses at room temperature, it gave a median 0.8 of the measured value, and 0.65 to 1.1 for eight in ten. About a quarter of those were measured as diffusivities, which we multiplied by our own heat capacities. For 19 oxide and nitride films the median was 0.8 too, but that range was 0.5 to 1.6, and it predicted the changes between one laboratory's films no better than assuming none. In–Zn and In–Ga–Zn oxides read 0.45 to 0.75, and no oxide of Hf or Zr could be checked. Other temperatures are nearly unchecked, and the cold values can be much lower still, as Si₃N₄'s was at 100 K.", "at_300_k_w_per_m_k": 0.702, "along_x_y_and_z_at_300_k_w_per_m_k": [0.851, 0.617, 0.636], "by_temperature_w_per_m_k": {"100 K": 0.368, "150 K": 0.498, "200 K": 0.588, "250 K": 0.653, "300 K": 0.702, "400 K": 0.769, "500 K": 0.81, "600 K": 0.838}}, "dielectric_response": {"method": "Perturbation theory in r²SCAN+rVV10 by our DFT code, on a shifted 2×2×2 mesh, with the ions' part from the harmonic modes at Γ. One soft mode can dominate that part in a cell.", "known_error": "These weren't themselves checked against measurements. In 356 oxide cells both constants were a median 2% above those of a method in VASP, whose static constant erred by about 25% against measured oxides. That one was 1.6 to 1.8 times too high for five of nine films with much La or Zr, and only 0.4 to 0.6 of the four highest measured constants, those of Nb₂O₅, SrTa₂O₆, LaLuO₃ and a bismuth borate.", "electronic_dielectric_constant": 2.14, "static_dielectric_constant": 4.95, "mean_born_charges_e": {"K": 1.16, "O": -1.6, "Si": 3.09}}, "run_times": ["r²SCAN+rVV10 relaxation, perturbation theory with a field and Allen–Feldman sums in our DFT code (99 atoms): 625 s on 16 vCPUs (AMD EPYC)."]}